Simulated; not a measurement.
{"formula": "Ca5MgTe6", "space_group": "C2/m", "property": "relaxed structure and formation energy", "method": {"name": "r²SCAN+rVV10", "program": "dft", "known_error": "On compounds with a large volume per atom in our tests, it missed measured formation enthalpies by 0.06 eV per atom and volumes by 1.7% on average. Its competing phases and elements may have used any of our builds. Put on one zero, their energies agreed within 0.13 meV per atom in nine of ten, but about one magnetic run in fifty ended in another state."}, "notes": ["A learned potential took the relaxation's first steps, and DFT finished it. No distortion of lower symmetry was looked for, except any that an order of spins or orbitals brings, so the crystal may be unstable against one.", "The values with spin–orbit coupling rest on a further run, with no atom moved. All the others leave it out.", "The hull is built from a list of measured and predicted phases of these elements, in the same method. Most of those were relaxed by a learned potential and then loosely by DFT, which in a few left the potential's cell as it was.", "A label such as Ca1 counts that element's sites, in the structure's order.", "The formation energy is relative to fcc Ca, hcp Mg and trigonal Te.", "Our list of phases has no other structure of this formula, so none was compared.", "The gap in r²SCAN+rVV10 is typically 20 to 30% too narrow, by our tests.", "With spin–orbit coupling a gap in r²SCAN+rVV10 is usually too narrow, so it needn't be nearer the real one than the gap without."], "structure": {"cell": {"a": 7.693, "b": 13.328, "c": 7.691, "beta": 109.49}, "sites": [["Ca", "2a", 0, 0, 0], ["Ca", "4g", 0, 0.3307, 0], ["Ca", "4h", 0, 0.166, 0.5], ["Mg", "2d", 0, 0.5, 0.5], ["Te", "4i", 0.2592, 0, 0.7438], ["Te", "8j", 0.2425, 0.3384, 0.7435]], "relaxed_in": "r²SCAN+rVV10", "before_relaxation": {"source": "a calculated one from the Alexandria database", "space_group": "C2/m", "cell": {"a": 7.756, "b": 13.434, "c": 7.753, "beta": 109.49}, "sites": [["Ca", "2a", 0, 0, 0], ["Ca", "4g", 0, 0.3309, 0], ["Ca", "4h", 0, 0.1659, 0.5], ["Mg", "2d", 0, 0.5, 0.5], ["Te", "4i", 0.2597, 0, 0.7433], ["Te", "8j", 0.2424, 0.3386, 0.7434]]}}, "values": {"formation_energy_eV_per_atom": -1.756, "energy_above_hull_meV_per_atom": 21, "cohesive_energy_eV_per_atom": 4.08, "band_gap_eV": 1.97, "gap_is_direct": false, "least_direct_gap_eV": 2.61, "density_g_per_cm3": 4.42, "volume_Å3_per_atom": 30.98, "magnetic_order": "none", "formation_energy_with_spin_orbit_eV_per_atom": -1.747, "band_gap_with_spin_orbit_eV": 1.7, "least_direct_gap_with_spin_orbit_eV": 2.41, "dimensions_of_bonding": 3, "is_polar": false, "nearest_neighbours_Å": {"Mg–Te": 3.04, "Ca–Te": 3.14}, "neighbours": {"Ca1": "6 Te (4 at 3.14 and 2 at 3.24 Å) [CaTe₆ octahedron, angles 87 to 93°]", "Ca2": "6 Te (2 at 3.14, 2 at 3.16 and 2 at 3.21 Å) [CaTe₆ octahedron]", "Ca3": "6 Te at 3.15 Å [CaTe₆ octahedron]", "Mg": "6 Te (2 at 3.04 and 4 at 3.05 Å) [MgTe₆ octahedron]", "Te1": "1 Mg at 3.04 Å and 5 Ca (2 at 3.15, 2 at 3.16 and 1 at 3.24 Å)", "Te2": "1 Mg at 3.05 Å and 5 Ca (2 at 3.14, 2 at 3.15 and 1 at 3.21 Å)"}, "lowest_mixture_of_other_formulas": [{"formula": "CaTe", "space_group": "Fm-3m", "share_of_atoms": 0.833, "formation_energy_eV_per_atom": -1.927, "structure_is_from": "the Materials Project"}, {"formula": "MgTe", "space_group": "P6_3mc", "share_of_atoms": 0.167, "formation_energy_eV_per_atom": -1.029, "structure_is_from": "the Materials Project"}], "energy_above_that_mixture_meV_per_atom": 21}, "notes_on_the_results": {"notes": ["Through their 6 Te, Ca1 and Ca2 each share edges with 10 Ca and 2 Mg, and corners with 4 Ca (Ca–Te–Ca 176 to 177°) and 2 Mg. Through its 6 Te, Ca3 shares edges with 9 Ca and 3 Mg, and corners with 6 Ca (Ca–Te–Ca 176 to 177°). Through its 6 Te, Mg shares edges with 12 Ca, and corners with 6 Ca.", "The relaxed crystal is itself among the listed phases, one from Alexandria.", "No moments survive from a start with parallel spins.", "The band gap is indirect, from Γ to the zone-boundary point k = (0.5, 0.5, −0.5). The least direct gap lies at a point near k = (0, 0.84, 0). Here k is in the reciprocal axes of the conventional cell."]}, "run_times": {"relaxation_and_ground_state": ["The learned potential PET-MAD, first guess at the structure, which DFT may not use (12 atoms): 14 s on 4 vCPUs (Intel Xeon).", "r²SCAN+rVV10 single point, 2 runs (12 atoms, 3×3×3 k-mesh): 9 s and 15 s (spin-polarised) on 4 vCPUs (AMD EPYC).", "r²SCAN+rVV10 single point (12 atoms, 5×5×5 k-mesh): 9 s on 16 vCPUs (AMD EPYC).", "r²SCAN+rVV10 relaxation (12 atoms, 3×3×3 k-mesh, 4 steps): 8 s on 16 vCPUs (AMD EPYC).", "r²SCAN+rVV10 single point with band energies, 2 runs (12 atoms, 3×3×3 k-mesh): 9 s (bands at 32 k-points) and 11 s (bands at 73 k-points) on 16 vCPUs (AMD EPYC).", "r²SCAN+rVV10 single point with band energies (12 atoms, 3×3×3 k-mesh, bands at 23 k-points): 20 s on 4 vCPUs (AMD EPYC).", "r²SCAN+rVV10+SOC single point with band energies, 2 runs (12 atoms, 3×3×3 k-mesh): 14 s (bands at 12 k-points) and 15 s (with a search for the band edges over many further k-points) on 16 vCPUs (AMD EPYC).", "Together these used 21 vCPU-minutes."]}}